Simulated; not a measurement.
{"material": "amorphous Sc₀.₉Ba₀.₁O₁.₄₅ on GaN", "family": "amorphous insulators on GaN and silicon carbide", "design": {"channel": "GaN", "host": "Sc", "guest": "Ba", "share": 0.1, "nitrogen": 0}, "what": "one cell of amorphous Sc₀.₉Ba₀.₁O₁.₄₅", "formula": "Ba4Sc38O61", "method": "Quenched from the melt with the learned potential PET-MAD, which also gave the vibrations, and relaxed with its cell in r²SCAN (our DFT code). The gap with vibrations is from one snapshot, so its difference from the gap at rest is noisy. A gap is at Γ. It passes over one filled level for every 20 anions, and up to as many empty ones that are spread over fewer than ten atoms. Our DFT code is version 0.2.0, and VASP is version 6.6.1, in our patched build r10. PET-MAD gives forces in two ways, as the gradient of its energy and by a quicker direct prediction, which needn't agree with it. This cell was quenched with the gradient, and the glasses in the method's own check against measurements with the direct forces. The optical permittivity is from r²SCAN in VASP.", "check_against_measurements": {"summary": "Barriers for holes were compared with 18 photoemission values from three groups, mostly of simple oxides on GaN. A change of insulator within one group's values was 0.63 eV off, against 1.03 eV for predicting no change, but among the metal oxides alone it was hardly better than predicting no change. Barriers for electrons failed the same check (1.6 eV off, no better than no change), and oxynitrides, the interface's own dipole and the other properties are unchecked.", "properties": {"barrier for holes": {"bar": "missed, with an error in a change of 0.63 eV, where 0.5 was allowed and predicting no change gives 1.03", "least_change_taken_as_resolved": "0.65 eV"}}, "failed": {"barrier for electrons": "an error in a change of 1.63 eV, against a bar of 0.50 and 1.60 for predicting no change"}}, "known_limit": "Against 12 measured cases on GaN and SiC, ten of this method's conduction edges were within about 0.8 eV, as often high as low. MgO's was about 3 eV too low, and that of an oxide of Al and Ti 1.5 eV too high. So a change in the barrier for electrons between insulators was no better than predicting none.", "caveats": ["By our own rule, a cell is partly crystallised if its cations' strongest Bragg peak is over half a perfect crystal's. Glassy ones have 0.15 to 0.4 of it, and some lie between.", "The hybrid's gaps of these glasses can miss those of real films by about 2 eV either way. Silica's is 9.9 eV against a measured 8.9 (Afanas'ev and Stesmans, 2000), and MgO's barriers on GaN are 2.3 eV for holes and 0.1 for electrons, against a measured 1.2 and 2.8 (Supardan and colleagues, 2019)."], "quench_ps": 14.4, "partly_crystallised": false, "density_g_cm3": 3.998, "optical_permittivity_zz": 4.158, "gap_ev": {"r2scan": 4.204, "hse06": 5.374, "dielectric_dependent_pbe0": 6.043, "dielectric_dependent_pbe0_with_vibrations": 5.716}, "cations": {"Ba": {"anions_around": 7.0, "median_bond_angstrom": 2.726}, "Sc": {"anions_around": 5.842, "median_bond_angstrom": 2.116}}, "largest_force_left_ev_angstrom": 0.042, "structure_from_learned_potential": {"lattice_angstrom": [[11.034, 0.0, 0.0], [0.0, 11.034, 0.0], [0.0, 0.0, 11.034]], "sites_fractional": [["Ba", 0.0417, 0.357, 0.5603], ["O", 0.368, 0.0581, 0.6709], ["Sc", 0.4764, 0.1088, 0.8067], ["Sc", 0.3797, 0.7996, 0.5057], ["Sc", 0.782, 0.0582, 0.7881], ["Sc", 0.8916, 0.8602, 0.2493], ["O", 0.8159, 0.4186, 0.7325], ["O", 0.1801, 0.5313, 0.683], ["O", 0.3002, 0.435, 0.9181], ["O", 0.9366, 0.6863, 0.7537], ["O", 0.642, 0.9943, 0.8934], ["O", 0.3086, 0.8945, 0.1767], ["Sc", 0.2257, 0.359, 0.2831], ["O", 0.4484, 0.7458, 0.7466], ["Sc", 0.9195, 0.0416, 0.5417], ["O", 0.3775, 0.671, 0.0004], ["O", 0.8435, 0.1778, 0.9294], ["Sc", 0.8268, 0.7722, 0.627], ["O", 0.959, 0.4641, 0.9131], ["Sc", 0.1361, 0.4912, 0.849], ["Ba", 0.6782, 0.2962, 0.0425], ["Sc", 0.3461, 0.4524, 0.5751], ["Sc", 0.908, 0.3649, 0.2618], ["O", 0.4767, 0.3946, 0.4282], ["O", 0.9867, 0.8587, 0.5638], ["O", 0.2868, 0.1845, 0.3039], ["Sc", 0.4508, 0.7541, 0.1552], ["O", 0.1882, 0.8844, 0.9727], ["O", 0.7214, 0.6643, 0.5078], ["Sc", 0.8508, 0.5868, 0.3928], ["Sc", 0.12, 0.9045, 0.4413], ["Sc", 0.3095, 0.0149, 0.0313], ["O", 0.5014, 0.4815, 0.6918], ["Sc", 0.9189, 0.3005, 0.8221], ["Sc", 0.9339, 0.0475, 0.036], ["Sc", 0.7773, 0.1039, 0.2984], ["O", 0.3002, 0.9522, 0.4293], ["O", 0.4667, 0.0873, 0.1279], ["O", 0.6069, 0.7845, 0.0349], ["Sc", 0.1615, 0.7927, 0.1334], ["Sc", 0.3093, 0.1266, 0.5165], ["O", 0.1232, 0.6368, 0.9974], ["Sc", 0.0895, 0.6933, 0.6371], ["O", 0.9998, 0.5386, 0.2639], ["O", 0.5582, 0.8488, 0.5333], ["Sc", 0.9715, 0.548, 0.0752], ["O", 0.8324, 0.4121, 0.413], ["O", 0.2011, 0.7447, 0.5005], ["O", 0.2437, 0.4883, 0.411], ["O", 0.9285, 0.9552, 0.8721], ["Sc", 0.4151, 0.9989, 0.2897], ["Sc", 0.0803, 0.1378, 0.2601], ["O", 0.3117, 0.1487, 0.9101], ["O", 0.3858, 0.413, 0.1997], ["O", 0.9896, 0.8702, 0.0922], ["Sc", 0.8079, 0.5693, 0.8376], ["Sc", 0.6354, 0.0184, 0.5355], ["Sc", 0.2861, 0.5309, 0.0794], ["O", 0.2734, 0.2921, 0.5766], ["O", 0.4267, 0.617, 0.5194], ["O", 0.9099, 0.1914, 0.192], ["Sc", 0.487, 0.448, 0.8644], ["Sc", 0.3086, 0.7804, 0.8688], ["O", 0.9182, 0.1605, 0.6911], ["O", 0.5562, 0.6098, 0.2128], ["O", 0.6251, 0.1199, 0.6871], ["O", 0.0631, 0.2952, 0.341], ["O", 0.5587, 0.8973, 0.2348], ["O", 0.1218, 0.1186, 0.0761], ["Sc", 0.5797, 0.8202, 0.8592], ["O", 0.7802, 0.1388, 0.4757], ["Sc", 0.2023, 0.269, 0.9811], ["Ba", 0.143, 0.049, 0.7618], ["O", 0.4228, 0.9235, 0.916], ["Sc", 0.4242, 0.5555, 0.3375], ["O", 0.1042, 0.3015, 0.8331], ["Sc", 0.7014, 0.623, 0.0982], ["O", 0.4953, 0.1124, 0.4238], ["O", 0.8124, 0.467, 0.1381], ["O", 0.5251, 0.2794, 0.8656], ["Sc", 0.5614, 0.651, 0.6369], ["O", 0.656, 0.2342, 0.2617], ["O", 0.7841, 0.994, 0.1391], ["Sc", 0.13, 0.6278, 0.3651], ["O", 0.7813, 0.9462, 0.6415], ["O", 0.8603, 0.6709, 0.9947], ["O", 0.4385, 0.7511, 0.3445], ["O", 0.1544, 0.7922, 0.7716], ["Sc", 0.0059, 0.794, 0.9076], ["O", 0.7503, 0.9256, 0.3822], ["O", 0.9922, 0.6077, 0.4998], ["Ba", 0.6694, 0.3297, 0.5708], ["O", 0.0665, 0.7912, 0.298], ["O", 0.1501, 0.3965, 0.1121], ["Sc", 0.6345, 0.7835, 0.3673], ["O", 0.6438, 0.5219, 0.9432], ["O", 0.9777, 0.01, 0.3412], ["O", 0.1142, 0.0758, 0.5274], ["Sc", 0.6121, 0.9716, 0.0789], ["O", 0.7856, 0.7099, 0.2615], ["O", 0.6964, 0.7117, 0.7561], ["Sc", 0.4843, 0.2625, 0.3052], ["O", 0.2622, 0.6455, 0.2204]]}, "structure_after_r2scan": {"lattice_angstrom": [[10.733, 0.137, 0.037], [0.137, 11.094, -0.051], [0.037, -0.051, 11.281]], "sites_fractional": [["Ba", 0.0413, 0.3589, 0.5592], ["O", 0.3706, 0.0563, 0.6688], ["Sc", 0.477, 0.1059, 0.8087], ["Sc", 0.3806, 0.8013, 0.4965], ["Sc", 0.7823, 0.0568, 0.7908], ["Sc", 0.8887, 0.8607, 0.2477], ["O", 0.8265, 0.4217, 0.7288], ["O", 0.1857, 0.5293, 0.6815], ["O", 0.3047, 0.4366, 0.9207], ["O", 0.9437, 0.6833, 0.7554], ["O", 0.6405, 0.9929, 0.894], ["O", 0.3034, 0.8981, 0.1763], ["Sc", 0.2153, 0.3645, 0.2791], ["O", 0.4525, 0.7357, 0.7571], ["Sc", 0.9185, 0.044, 0.5474], ["O", 0.3725, 0.6767, 0.0095], ["O", 0.8443, 0.178, 0.9298], ["Sc", 0.8304, 0.7716, 0.6279], ["O", 0.9607, 0.4606, 0.9156], ["Sc", 0.1385, 0.4915, 0.8461], ["Ba", 0.6719, 0.2925, 0.0487], ["Sc", 0.3489, 0.4558, 0.5722], ["Sc", 0.8973, 0.3631, 0.2648], ["O", 0.4876, 0.4036, 0.4314], ["O", 0.9911, 0.8617, 0.5677], ["O", 0.2836, 0.1859, 0.2956], ["Sc", 0.4517, 0.7545, 0.1591], ["O", 0.1827, 0.8807, 0.9738], ["O", 0.721, 0.6723, 0.5088], ["Sc", 0.8476, 0.5889, 0.3938], ["Sc", 0.1169, 0.9056, 0.4379], ["Sc", 0.3031, 0.0125, 0.0277], ["O", 0.5052, 0.4798, 0.6882], ["Sc", 0.9204, 0.2995, 0.8232], ["Sc", 0.9338, 0.0483, 0.0368], ["Sc", 0.7779, 0.1041, 0.3017], ["O", 0.2996, 0.9533, 0.4212], ["O", 0.4631, 0.0834, 0.1182], ["O", 0.6066, 0.7842, 0.0356], ["Sc", 0.1611, 0.7903, 0.1329], ["Sc", 0.308, 0.1231, 0.5189], ["O", 0.1247, 0.6338, 0.9975], ["Sc", 0.0971, 0.6941, 0.6367], ["O", 0.0001, 0.5325, 0.2685], ["O", 0.5543, 0.8551, 0.5335], ["Sc", 0.9778, 0.5392, 0.0774], ["O", 0.8254, 0.4166, 0.4154], ["O", 0.2011, 0.746, 0.4955], ["O", 0.2438, 0.4885, 0.4093], ["O", 0.9269, 0.9528, 0.8757], ["Sc", 0.4087, 0.0124, 0.2817], ["Sc", 0.0825, 0.1375, 0.2568], ["O", 0.311, 0.1453, 0.9073], ["O", 0.3854, 0.4083, 0.207], ["O", 0.9865, 0.8697, 0.0934], ["Sc", 0.813, 0.5696, 0.8382], ["Sc", 0.6288, 0.0236, 0.5404], ["Sc", 0.2927, 0.5308, 0.0815], ["O", 0.2804, 0.294, 0.5653], ["O", 0.4248, 0.621, 0.522], ["O", 0.9087, 0.1907, 0.1913], ["Sc", 0.4928, 0.4462, 0.8581], ["Sc", 0.3094, 0.7767, 0.8729], ["O", 0.9166, 0.1596, 0.6945], ["O", 0.5466, 0.5974, 0.1955], ["O", 0.6246, 0.122, 0.6901], ["O", 0.0572, 0.2927, 0.3412], ["O", 0.5555, 0.9004, 0.2358], ["O", 0.1234, 0.1204, 0.0724], ["Sc", 0.5827, 0.8174, 0.8615], ["O", 0.7772, 0.1391, 0.4772], ["Sc", 0.2042, 0.2707, 0.9773], ["Ba", 0.1424, 0.0401, 0.7618], ["O", 0.4183, 0.9214, 0.9093], ["Sc", 0.4258, 0.5548, 0.3372], ["O", 0.1102, 0.3026, 0.8287], ["Sc", 0.7003, 0.6183, 0.0941], ["O", 0.4916, 0.1151, 0.4239], ["O", 0.8121, 0.4649, 0.1368], ["O", 0.5283, 0.2777, 0.8662], ["Sc", 0.562, 0.6493, 0.6379], ["O", 0.6555, 0.2376, 0.2651], ["O", 0.7819, 0.9988, 0.1419], ["Sc", 0.1269, 0.6295, 0.366], ["O", 0.7801, 0.9468, 0.6425], ["O", 0.8629, 0.6672, 0.9955], ["O", 0.4489, 0.7426, 0.3436], ["O", 0.1572, 0.7901, 0.7722], ["Sc", 0.0054, 0.7899, 0.9105], ["O", 0.7522, 0.9297, 0.3811], ["O", 0.9889, 0.6149, 0.5018], ["Ba", 0.6735, 0.3289, 0.5773], ["O", 0.0622, 0.7901, 0.297], ["O", 0.1474, 0.4008, 0.1088], ["Sc", 0.6376, 0.7926, 0.3719], ["O", 0.6473, 0.5205, 0.9377], ["O", 0.9798, 0.0121, 0.3395], ["O", 0.1137, 0.0763, 0.5306], ["Sc", 0.6115, 0.9683, 0.079], ["O", 0.7809, 0.7104, 0.2627], ["O", 0.701, 0.7115, 0.7547], ["Sc", 0.4821, 0.2708, 0.3156], ["O", 0.2618, 0.6433, 0.2227]]}, "run_times": ["r²SCAN and HSE06 on the channel's crystal in our DFT code (4 atoms): 11 s on 16 vCPUs (Intel Xeon).", "melt and quench of the insulator on the channel with PET-MAD, 10 runs (287 atoms): 832 to 2,219 s each on 16 vCPUs (AMD EPYC, Intel Xeon).", "r²SCAN relaxation of the stack in our DFT code, 10 runs (377 atoms): 445 to 1,213 s each on 16 vCPUs (AMD EPYC, Intel Xeon).", "melt, quench and vibrations of the glass with PET-MAD, on its energy's gradient, 6 runs (103 atoms): 3,689 to 4,053 s each on 4 vCPUs (AMD EPYC).", "r²SCAN relaxation of the glass in our DFT code, 6 runs (103 atoms): 90 to 482 s each on 16 vCPUs (AMD EPYC, Intel Xeon).", "levels of the glass in our DFT code, once with HSE06 and twice with dielectric-dependent PBE0, 6 runs (103 atoms): 260 to 535 s each on 16 vCPUs (AMD EPYC, Intel Xeon)."]}